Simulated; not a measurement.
{"formula": "Ba2LaCu2TaO8", "space_group": "P4/mmm", "property": "orbital make-up of the electronic states", "method": {"name": "r²SCAN, with Löwdin's projections of the states", "program": "our DFT code", "known_error": "In our tests on 61 crystals, our DFT code and VASP agreed within 0.05 eV on a centre and 1 point on a share nine times in ten, but another choice of orbitals often changes a share by 10 to 60% of itself, and typically moves a centre by 0.1 eV, or by 0.3 for an early metal's d and 0.7 for a metal's p."}, "notes": ["Our DFT code projects the states on free atoms' orbitals, made orthogonal by Löwdin's method, and our own script averages over energy, so counts and shares are approximate.", "A shell's centre is the mean energy of the middle 80% of its filled states, over all its element's atoms, and its marks are the means around their 10% and 90% points. Its count includes its share of the bonds, so a formally empty shell has one too.", "What a shell has below the lowest energy that is counted, as in the 2s bands of N, O and F, is left out, so its count can be short.", "Energies are from the valence-band top, and states are counted down to −12 eV, or −17 for Ba 5p. A shell may have gaps between its marks, so its centre is a mean and needn't be a level. Weight in a distant band can pull a mark far out, and the centre too.", "The shares of the highest filled and the lowest empty state are means over any states that are degenerate with them. Those within 0.3 eV can differ, since a flatter band nearby can outweigh that state.", "The rest of the states lies in shells that aren't named, such as most elements' outer s, or in no orbital, as between the atoms. Most metals' empty p shells aren't projected on, so their neighbours' counts and shares take in part of that weight.", "The empty d shell of Ba is projected on for the shares, and not for the counts.", "The d shells of Ba and La are wide enough to take in part of the neighbours' states, so their weight in the filled states can be too high.", "The f shell of La is empty in the free atom, so its count is mixed in from other states, and its weight in the filled states depends much on the projection.", "These states are calculated without spin–orbit coupling, which would split Ba 5p and Ta 5d.", "The remaining notes are on the crystal's structure and ground state.", "r²SCAN can choose the wrong magnetic order, or give one to a crystal that really has none."], "caution": "The crystal's structure or ground state is in some doubt; see the notes after the results.", "structure": {"cell": {"a": 3.967, "c": 12.09}, "sites": [["Ba", "2g", 0, 0, 0.3055], ["La", "1a", 0, 0, 0], ["Cu", "2h", 0.5, 0.5, 0.1445], ["Ta", "1d", 0.5, 0.5, 0.5], ["O", "2e", 0, 0.5, 0.5], ["O", "2h", 0.5, 0.5, 0.3376], ["O", "4i", 0, 0.5, 0.1302]], "relaxed_in": "r²SCAN", "starting_structure": "a calculated one from the Materials Project"}, "values": {"filled_shells": {"Ba 5p": {"electrons_per_atom": 5.9, "centre_eV": -11.38, "lower_mark_eV": -11.6, "upper_mark_eV": -10.2}, "La 5d": {"electrons_per_atom": 1.2, "centre_eV": -3.15, "lower_mark_eV": -5.3, "upper_mark_eV": -1.3}, "La 4f": {"electrons_per_atom": 0.3, "centre_eV": -1.92, "lower_mark_eV": -4.4, "upper_mark_eV": -0.7}, "Cu 3d": {"electrons_per_atom": 9.3, "centre_eV": -2.39, "lower_mark_eV": -4.4, "upper_mark_eV": -0.8}, "Ta 5d": {"electrons_per_atom": 2.4, "centre_eV": -4.64, "lower_mark_eV": -6.6, "upper_mark_eV": -2.9}, "O 2p": {"electrons_per_atom": 5.1, "centre_eV": -2.87, "lower_mark_eV": -5.2, "upper_mark_eV": -1.0}}, "shares_within_0.3_eV_of_the_valence_band_top_percent": {"O 2p": 55, "Cu 3d": 38, "La 4f": 1, "the rest": 5}, "shares_within_0.3_eV_of_the_conduction_band_bottom_percent": {"Cu 3d": 63, "O 2p": 22, "La 5d": 1, "La 4f": 1, "the rest": 13}, "shares_of_the_highest_filled_state_percent": {"O 2p": 61, "Cu 3d": 35, "La 4f": 1, "the rest": 3}, "shares_of_the_lowest_empty_state_percent": {"Cu 3d": 67, "O 2p": 16, "La 5d": 1, "La 4f": 1, "the rest": 15}}, "ground_state": {"method": "r²SCAN", "program": "our DFT code", "energy_above_hull_meV_per_atom": 0, "magnetic_order": "antiferromagnetic"}, "notes_on_the_results": {"notes": ["The highest energy at which Ba 5p holds most of the states is −11.03 eV, and the next band begins 4.25 eV above that.", "The remaining notes are on the crystal's structure and ground state.", "Without a U, the gap in r²SCAN of a compound with moments on an open d shell can be several times too narrow."]}, "run_times": {"this_property": ["Our DFT code, r²SCAN single point with density of states, 2 runs (28 atoms, 6×6×6 k-mesh, 10×10×10 k-mesh for the density of states, spin-polarised): 3.0 min each on 16 vCPUs (AMD EPYC).", "Of these, the runs added for the analysis of the shells used 47 vCPU-minutes.", "Of these, the runs added for the analysis of the band edges used 47 vCPU-minutes."]}}